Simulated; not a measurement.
{"formula": "CoRh2Al4", "space_group": "P4/mmm", "property": "altermagnetism and spin splitting", "method": {"name": "r²SCAN", "program": "dft", "known_error": "Its classing of a given order agreed with a second analysis for all 137 antiferromagnets in our tests, so it is as sure as the calculated order and structure."}, "notes": ["In the calculated order, spins are opposed in all of the Co–Co pairs at 4.15 Å and in none at 5.76 Å. The real crystal's pattern can be another.", "The remaining notes are on the crystal's structure and ground state.", "r²SCAN puts the magnetic metals Cr, Fe and Co too low in energy beside many of their compounds, so one that has been made can seem unstable, most of all where that element is among its competing phases.", "r²SCAN can give a metal moments that are too large, or that the real one lacks, and can choose the wrong order."], "structure": {"cell": {"a": 4.152, "c": 5.759}, "sites": [["Co", "1a", 0, 0, 0], ["Rh", "1b", 0, 0, 0.5], ["Rh", "1c", 0.5, 0.5, 0], ["Al", "4i", 0, 0.5, 0.2517]], "relaxed_in": "r²SCAN", "starting_structure": "a calculated one from the Alexandria database"}, "values": {"is_altermagnet": false, "largest_spin_moment_within_a_sphere_μB": 1.02}, "ground_state": {"method": "r²SCAN", "program": "dft", "energy_above_hull_meV_per_atom": 60, "magnetic_order": "antiferromagnetic"}, "notes_on_the_results": {"notes": ["It isn't an altermagnet, since a translation takes one spin's atoms to the other's, which makes the two spins' bands the same at every k-point. None of the orders that were searched is one."]}}